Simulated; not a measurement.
{"formula": "CaNi5In7", "space_group": "Imm2", "property": "optical response and colour of a metal", "method": {"name": "r²SCAN", "program": "dft", "known_error": "In our tests on 21 metals, its reflectance near 633 nm missed the measured one by 4 percentage points in the median, but by 19 to 28 in copper, TiN and AuAl₂, and in an earlier test by 38 in VN."}, "notes": ["The spectrum is that of independent particles, without local fields or spin–orbit coupling. The free electrons' damping isn't calculated, but taken as 0.1 eV. The transitions between bands are smeared by 0.1 eV, and their lifetimes, which would smooth peaks and dips, are left out.", "A reflectance is a flat surface's at normal incidence, and the colour is that of its mirror reflection in daylight. They and ε are means over polarisations. The film is free-standing and has that mean ε, and the sunlight is AM1.5G. The sphere is far smaller than the wavelength, and a value for a range is a mean over photon energy. The dip is the lowest clear local minimum from 390 to 750 nm, and its place is only rough.", "The lowest plasmon is taken as the first energy at which ε₁ rises through zero with an ε₂ under 2, or under 5 if that zero is sharp. The strongest peak of energy loss can lie far higher. Over 8 eV ε₁ often grazes zero, so the plasmon can be many eV wide, and another zero could have counted. Its energy hasn't been tested against measurement."], "values": {"unscreened_plasma_energy_of_free_electrons_eV": 3.31, "least_unscreened_plasma_energy_over_polarisations_eV": 2.96, "polarisation_of_plasmon_and_onset": "along c", "lowest_plasmon_eV": 12.65, "interband_onset_eV": null, "reflectance_percent": {"450 nm": 52, "550 nm": 51, "633 nm": 50, "650 nm": 51}, "permittivity_at_633_nm": {"ε1": 1.1, "ε2": 16}, "dip_in_reflectance": {"wavelength_nm": 510, "reflectance_percent": 50}, "interband_ε2": {"0.5 eV": 87, "0.75 eV": 57, "1 eV": 44, "1.25 eV": 29, "1.5 eV": 19, "2 eV": 16, "3 eV": 17, "5 eV": 8.4}, "colour_CIELAB": {"L*": 76, "a*": 1, "b*": -1, "C*": 2}, "sunlight_absorbed_by_an_opaque_piece_percent": 40, "daylight_through_a_10_nm_film_percent": 26, "width_of_hyperbolic_range_eV": 0.0, "absorption_of_a_small_sphere_in_water_um2_per_um3": {"400 to 700 nm": 14, "700 to 1350 nm": 5.7}, "mean_interband_ε2_from_800_to_2500_nm": 44}, "structure": {"cell": {"a": 5.411, "b": 9.236, "c": 9.162}, "sites": [["Ca", "2a", 0, 0, 0], ["Ni", "2b", 0, 0.5, 0.2645], ["Ni", "8e", 0.2413, 0.2532, 0.751], ["In", "2a", 0, 0, 0.3446], ["In", "2a", 0, 0, 0.6744], ["In", "2b", 0, 0.5, 0.7324], ["In", "4d", 0, 0.3048, 0.4831], ["In", "4d", 0, 0.3367, 0.0223]], "relaxed_in": "r²SCAN", "starting_structure": "a calculated one from the Alexandria database"}, "ground_state": {"method": "r²SCAN", "program": "dft", "energy_above_hull_meV_per_atom": 109, "magnetic_order": "none"}, "notes_on_the_results": {"notes": ["The free electrons' plasma energy is 3.31 eV (3.3 along a, 3.0 along b and 3.7 along c). The plasmon is given for light polarised along c, where the crystal conducts best. With the transitions between bands, the lowest plasmon lies at 12.65 eV, where that polarisation's ε₁ rises through zero and ε₂, with the free electrons' part, is 0.64.", "For light polarised along c, the ε₂ of the transitions between bands is already over 1 at 0.3 eV, the lowest energy that is looked at, so no onset is given. A clear window, in which it stays under 1 just above the plasmon, is looked for only where the plasmon lies under 5 eV.", "At 633 nm, by axis, ε is 6.0 + 17i along a, 1.2 + 16i along b and −4.0 + 16i along c. Depending on the polarisation, it reflects 46% along a, 49% along b and 56% along c, a contrast of 9 points by the unrounded values.", "The absorption of a small sphere of it in water has no strong, clear peak between 0.5 and 5 eV, but rises to 63 μm² per μm³ by 5 eV. The sphere's plasmon needs ε₁ near −3.5 and a small ε₂.", "From 1.53 eV to 3.06 eV, ε₁ is negative for one polarisation and positive for another. But to count as hyperbolic it has to be larger in size than ε₂ in both, and no such range is 0.05 eV wide. Within that stretch it comes nearest at 1.87 eV, where ε is 5.3 + 16i along a, 0.42 + 15i along b and −5.3 + 17i along c."]}, "run_times": {"this_property": ["r²SCAN single point with independent-particle optics (13 atoms, 256 k-points, 128-point k-mesh for the optics, 195 bands, k·p interpolation between the k-points): 5.3 min on 4 vCPUs (Intel Xeon)."]}}